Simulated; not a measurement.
{"formula": "GdIrBN", "space_group": "P4/nmm", "property": "orbital make-up of the electronic states", "method": {"name": "r²SCAN, with Löwdin's projections of the states", "program": "our DFT code", "known_error": "In our tests on 61 crystals, our DFT code and VASP agreed within 0.05 eV on a centre and 1 point on a share nine times in ten, but another choice of orbitals often changes a share by 10 to 60% of itself, and typically moves a centre by 0.1 eV, or by 0.3 for an early metal's d and 0.7 for a metal's p."}, "notes": ["Our DFT code projects the states on free atoms' orbitals, made orthogonal by Löwdin's method, and our own script averages over energy, so counts and shares are approximate.", "A shell's centre is the mean energy of the middle 80% of its filled states, over all its element's atoms, and its marks are the means around their 10% and 90% points. Its count includes its share of the bonds, so a formally empty shell has one too.", "What a shell has below the lowest energy that is counted, as in the 2s bands of N, O and F, is left out, so its count can be short.", "r²SCAN puts Gd's filled 4f states about 3 eV too high, and its empty ones too low.", "Energies are from the Fermi level, and states are counted down to −12 eV. A shell may have gaps between its marks, so its centre is a mean and needn't be a level. Weight in a distant band can pull a mark far out, and the centre too.", "Densities of states are of both spins, and are converged to about 5%, except beside narrow peaks and in dips. Those at the Fermi level are averaged over about 0.1 eV, so beside a steep edge they take in its tail.", "The rest of the states lies in shells that aren't named, such as most elements' outer s, or in no orbital, as between the atoms. Most metals' empty p shells aren't projected on, so their neighbours' counts and shares take in part of that weight.", "The d shell of Gd is wide enough to take in part of the neighbours' states, so its weight in the filled states and at the Fermi level can be too high.", "These states are calculated without spin–orbit coupling, which would split Gd 4f and Ir 5d.", "The remaining notes are on the crystal's structure and ground state.", "r²SCAN can choose the wrong magnetic order in a metal."], "caution": "The crystal's structure or ground state is in some doubt; see the notes after the results.", "structure": {"origin_choice": 2, "cell": {"a": 3.75, "c": 7.486}, "sites": [["Gd", "2c", 0.25, 0.25, 0.3365], ["Ir", "2a", 0.75, 0.25, 0], ["B", "2c", 0.25, 0.25, 0.8464], ["N", "2c", 0.25, 0.25, 0.6461]], "relaxed_in": "r²SCAN", "starting_structure": "a calculated one from the Open Quantum Materials Database"}, "values": {"filled_shells": {"Gd 5d": {"electrons_per_atom": 1.6, "centre_eV": -3.82, "lower_mark_eV": -7.1, "upper_mark_eV": -1.1}, "Gd 4f": {"electrons_per_atom": 7.1, "centre_eV": -5.16, "lower_mark_eV": -5.4, "upper_mark_eV": -4.9}, "Ir 5d": {"electrons_per_atom": 7.9, "centre_eV": -3.54, "lower_mark_eV": -6.9, "upper_mark_eV": -1.2}, "B 2p": {"electrons_per_atom": 2.2, "centre_eV": -5.12, "lower_mark_eV": -7.9, "upper_mark_eV": -1.4}, "N 2p": {"electrons_per_atom": 4.1, "centre_eV": -4.17, "lower_mark_eV": -6.6, "upper_mark_eV": -2.0}}, "states_at_the_fermi_level_per_eV_per_atom": 0.13, "mean_states_per_eV_per_atom_in_ranges_from_the_fermi_level": {"−1.5 to 0 eV": 0.32, "−0.3 to 0 eV": 0.21, "0 to 0.3 eV": 0.14, "0 to 1.5 eV": 0.29}, "shares_at_the_fermi_level_percent": {"Ir 5d": 51, "Gd 5d": 26, "B 2p": 11, "N 2p": 5, "Gd 4f": 2, "the rest": 6}, "states_at_the_fermi_level_per_eV_per_atom_of_its_element": {"Gd 5d": 0.13, "Gd 4f": 0.012, "Ir 5d": 0.27, "B 2p": 0.055, "N 2p": 0.025}}, "ground_state": {"method": "r²SCAN", "program": "our DFT code", "energy_above_hull_meV_per_atom": 0, "magnetic_order": "antiferromagnetic", "kind_of_order_is_decided_in_this_method": false}, "notes_on_the_results": {"notes": ["Within 1.5 eV of the Fermi level the density of states, per eV and atom and averaged over about 0.1 eV, is highest (0.49) at the lower end of that range. Within 1.5 eV of the Fermi level it is lowest (0.12) at +0.05 eV.", "The remaining notes are on the crystal's structure and ground state.", "The magnetic order is undecided, since the lowest states are too close to rank with confidence."]}, "run_times": {"this_property": ["Our DFT code, r²SCAN single point with density of states (16 atoms, 300 k-points, 1,620-point k-mesh for the density of states, spin-polarised): 28 s on 16 vCPUs (AMD EPYC)."]}}